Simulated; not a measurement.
{"formula": "C3H6NO5PZn", "space_group": "P2_1/c", "property": "relaxed structure and formation energy", "method": {"name": "r²SCAN+rVV10", "program": "dft", "known_error": "On molecular and organic crystals with hydrogen in our tests, none with a Hubbard U, it put 14 formation energies 0.1 eV per atom below their measured enthalpies, and made volumes 5% too small, on average. Its competing phases and elements may have used any of our builds. Put on one zero, their energies agreed within 0.13 meV per atom in nine of ten, but about one magnetic run in fifty ended in another state."}, "notes": ["The hull is built from a list of measured and predicted phases of these elements, in the same method. Most of those were relaxed by a learned potential and then loosely by DFT, which in a few left the potential's cell as it was.", "The formation energy leaves out zero-point energy, which matters with so much hydrogen, and in our tests those of compounds rich in N–H bonds lay 0.06 to 0.19 eV per atom below their measured enthalpies.", "An organic compound can lie far above the hull and still keep, since its bonds change only over high barriers.", "The groups are judged by their atoms' distances, and leave out bonds to metals.", "A label such as H1 counts that element's sites, in the structure's order.", "The formation energy is relative to N₂ molecules, H₂ molecules, hcp Zn, graphite, black P (measured enthalpies usually start from red P or else from white P, which lies higher) and O₂ molecules.", "Our list of phases has no other structure of this formula, so none was compared.", "The gap in r²SCAN+rVV10 is typically 20 to 30% too narrow, by our tests."], "structure": {"cell": {"a": 8.161, "b": 9.777, "c": 8.71, "beta": 108.97}, "sites": [["N", "4e", 0.192, 0.0482, 0.4317], ["H", "4e", 0.1233, 0.5311, 0.6186], ["H", "4e", 0.1063, 0.5328, 0.8933], ["H", "4e", 0.1516, 0.1048, 0.513], ["H", "4e", 0.2237, 0.1085, 0.0554], ["H", "4e", 0.3098, 0.2049, 0.3395], ["H", "4e", 0.3104, 0.0062, 0.4948], ["Zn", "4e", 0.346, 0.6864, 0.3577], ["C", "4e", 0.0319, 0.2125, 0.2215], ["C", "4e", 0.2015, 0.1339, 0.2933], ["C", "4e", 0.2285, 0.0438, 0.1595], ["P", "4e", 0.4342, 0.5464, 0.7207], ["O", "4e", 0.0328, 0.1831, 0.6397], ["O", "4e", 0.0978, 0.6594, 0.2519], ["O", "4e", 0.4415, 0.6341, 0.5801], ["O", "4e", 0.4232, 0.5608, 0.2254], ["O", "4e", 0.4401, 0.6323, 0.8697]], "relaxed_in": "r²SCAN+rVV10", "before_relaxation": {"source": "a measured one from the Crystallography Open Database", "space_group": "P2_1/c", "cell": {"a": 8.234, "b": 9.768, "c": 8.85, "beta": 109.51}, "sites": [["N", "4e", 0.1927, 0.0498, 0.4352], ["H", "4e", 0.119, 0.526, 0.629], ["H", "4e", 0.126, 0.522, 0.8986], ["H", "4e", 0.15, 0.099, 0.497], ["H", "4e", 0.2118, 0.109, 0.065], ["H", "4e", 0.294, 0.197, 0.335], ["H", "4e", 0.298, 0.0221, 0.492], ["Zn", "4e", 0.3441, 0.6825, 0.3548], ["C", "4e", 0.0311, 0.2148, 0.2281], ["C", "4e", 0.1998, 0.1345, 0.2984], ["C", "4e", 0.222, 0.0457, 0.165], ["P", "4e", 0.424, 0.5485, 0.7167], ["O", "4e", 0.0305, 0.1838, 0.6464], ["O", "4e", 0.0957, 0.6642, 0.2412], ["O", "4e", 0.4163, 0.6358, 0.576], ["O", "4e", 0.4295, 0.5536, 0.2351], ["O", "4e", 0.4363, 0.6346, 0.864]]}}, "values": {"formation_energy_eV_per_atom": -1.0, "energy_above_hull_meV_per_atom": 133, "cohesive_energy_eV_per_atom": 4.61, "band_gap_eV": 5.22, "gap_is_direct": true, "least_direct_gap_eV": 5.22, "density_g_per_cm3": 2.35, "volume_Å3_per_atom": 9.67, "magnetic_order": "none", "covalent_groups_of_non_metals_per_formula_unit": {"C3H6NO5P": 1}, "dimensions_of_bonding": 3, "is_polar": false, "nearest_neighbours_Å": {"N–H": 1.03, "H–C": 1.09, "C–O": 1.25, "P–O": 1.51, "Zn–O": 1.91}, "neighbours": {"N": "3 H (2 at 1.03 and 1 at 1.04 Å) and 1 C at 1.49 Å", "H1, H4 and H5": "1 C at 1.09 to 1.10 Å", "H2 and H3": "1 N at 1.03 to 1.04 Å, facing 1 O at 1.82 to 1.85 Å (N–H···O 167 to 171°)", "H6": "1 N at 1.03 Å, facing 1 O at 2.03 Å (N–H···O 135°)", "Zn": "4 O (1 at 1.91, 2 at 1.92 and 1 at 1.95 Å) [ZnO₄ tetrahedron, angles 97 to 119°]", "C1": "2 O at 1.25 and 1.27 Å (127° apart) and 1 C at 1.53 Å", "C2": "1 H at 1.09 Å, 1 N at 1.49 Å and 2 C at 1.53 Å", "C3": "2 H at 1.09 and 1.10 Å (108° apart), 1 C at 1.53 Å and 1 P at 1.82 Å (C–C–P 114°)", "P": "3 O (1 at 1.51, 1 at 1.52 and 1 at 1.53 Å) and 1 C at 1.82 Å", "O1": "1 C at 1.25 Å", "O2": "1 C at 1.27 Å and 1 Zn at 1.95 Å (C–O–Zn 131°)", "O3, O4 and O5": "1 P at 1.51 to 1.53 Å and 1 Zn at 1.91 to 1.92 Å (P–O–Zn 124 to 150°)"}, "lowest_mixture_of_other_formulas": [{"formula": "NH4ZnPO4", "space_group": "P6_3", "share_of_atoms": 0.647, "formation_energy_eV_per_atom": -1.46}, {"formula": "H2O", "space_group": "R-3", "share_of_atoms": 0.176, "formation_energy_eV_per_atom": -1.067, "structure_is_from": "the Materials Project"}, {"formula": "C", "share_of_atoms": 0.176}], "energy_above_that_mixture_meV_per_atom": 133}, "measured": ["Measured at an unlisted temperature: a = 8.234 Å, b = 9.768 Å, c = 8.850 Å and β = 109.51° (Hartman et al., Chemical Communications, 2000; COD 7115104). The relaxed volume is 2.0% smaller. In the measured cell, the relaxed fractional coordinates put every atom within 0.20 Å of its measured place.", "Measured: volume 9.87 Å³/atom (293 K, diffraction)."], "notes_on_the_results": {"notes": ["DFT reaches this structure both by itself and after a learned potential has taken the relaxation's first steps. No distortion of lower symmetry was looked for, except any that an order of spins or orbitals brings, so the crystal may be unstable against one.", "Through its 4 O, Zn shares corners with 3 P. Through its 3 O, P shares corners with 3 Zn. That count leaves out N and C.", "No moments survive from a start with parallel spins.", "The band gap is direct, at Γ. The valence bands are as high at the zone-boundary point k = (0.5, 0, 0), to within 0.01 eV. Here k is in the reciprocal axes of the conventional cell."]}, "run_times": {"relaxation_and_ground_state": ["The learned potential PET-MAD, first guess at the structure, which DFT may not use (68 atoms): 22 s on 4 vCPUs (AMD EPYC).", "r²SCAN+rVV10 single point, 3 runs (68 atoms): from 18 s to 21 s (both of those: 16 k-points, spin-polarised) on 16 vCPUs (AMD EPYC), summing to 59 s.", "r²SCAN+rVV10 relaxation, 2 runs (68 atoms): 17 s (8 k-points, 9 steps) and 24 s (16 k-points, 10 steps) on 16 vCPUs (AMD EPYC).", "r²SCAN+rVV10 single point with band energies, 2 runs (68 atoms, 16 k-points): 18 s (bands at 21 k-points) and 36 s (bands at 68 k-points) on 16 vCPUs (AMD EPYC).", "Together these used 43 vCPU-minutes."]}}